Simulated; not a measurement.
{"formula": "Na2Tl2OsO6", "space_group": "C2/m", "property": "orbital make-up of the electronic states", "method": {"name": "r²SCAN, with Löwdin's projections of the states", "program": "our DFT code", "known_error": "In our tests on 61 crystals, our DFT code and VASP agreed within 0.05 eV on a centre and 1 point on a share nine times in ten, but another choice of orbitals often changes a share by 10 to 60% of itself, and typically moves a centre by 0.1 eV, or by 0.3 for an early metal's d and 0.7 for a metal's p."}, "notes": ["Our DFT code projects the states on free atoms' orbitals, made orthogonal by Löwdin's method, and our own script averages over energy, so counts and shares are approximate.", "A shell's centre is the mean energy of the middle 80% of its filled states, over all its element's atoms, and its marks are the means around their 10% and 90% points. Its count includes its share of the bonds, so a formally empty shell has one too.", "What a shell has below the lowest energy that is counted, as in the 2s bands of N, O and F, is left out, so its count can be short.", "Energies are from the valence-band top, and states are counted down to −12 eV, or −17 for Tl 6s. A shell may have gaps between its marks, so its centre is a mean and needn't be a level. Weight in a distant band can pull a mark far out, and the centre too.", "The shares of the highest filled and the lowest empty state are means over any states that are degenerate with them. Those within 0.3 eV can differ, since a flatter band nearby can outweigh that state.", "The rest of the states lies in shells that aren't named, such as most elements' outer s, or in no orbital, as between the atoms. Most metals' empty p shells aren't projected on, so their neighbours' counts and shares take in part of that weight.", "These states are calculated without spin–orbit coupling, which would split Os 5d and Tl 6p, and could mix or swap the make-up of the band edges.", "The remaining notes are on the crystal's structure and ground state.", "The ground state's two gaps alone don't show whether spin–orbit coupling has inverted the bands."], "caution": "The crystal's structure or ground state is in some doubt; see the notes after the results.", "values": {"filled_shells": {"Tl 6s": {"electrons_per_atom": 1.6, "centre_eV": -4.18, "lower_mark_eV": -7.3, "upper_mark_eV": -0.9}, "Tl 6p": {"electrons_per_atom": 0.7, "centre_eV": -3.98, "lower_mark_eV": -7.0, "upper_mark_eV": -1.4}, "Os 5d": {"electrons_per_atom": 4.7, "centre_eV": -6.4, "lower_mark_eV": -7.1, "upper_mark_eV": -3.6}, "O 2p": {"electrons_per_atom": 4.9, "centre_eV": -3.31, "lower_mark_eV": -6.6, "upper_mark_eV": -1.5}}, "shares_within_0.3_eV_of_the_valence_band_top_percent": {"O 2p": 46, "Tl 6s": 43, "Os 5d": 5, "Tl 6p": 4, "the rest": 2}, "shares_within_0.3_eV_of_the_conduction_band_bottom_percent": {"Os 5d": 46, "O 2p": 41, "Tl 6p": 8, "Tl 6s": 2, "the rest": 4}, "shares_of_the_highest_filled_state_percent": {"Tl 6s": 54, "O 2p": 42, "Tl 6p": 3, "the rest": 1}, "shares_of_the_lowest_empty_state_percent": {"Os 5d": 49, "O 2p": 35, "Tl 6p": 9, "the rest": 7}}, "structure": {"cell": {"a": 5.852, "b": 9.766, "c": 6.213, "beta": 105.82}, "sites": [["Na", "4g", 0, 0.3412, 0], ["Tl", "4h", 0, 0.1732, 0.5], ["Os", "2a", 0, 0, 0], ["O", "4i", 0.1972, 0, 0.801], ["O", "8j", 0.1862, 0.1349, 0.1714]], "relaxed_in": "r²SCAN", "starting_structure": "a calculated one from the Alexandria database"}, "ground_state": {"method": "r²SCAN", "program": "our DFT code", "energy_above_hull_meV_per_atom": 35, "magnetic_order": "none"}, "notes_on_the_results": {"notes": ["The remaining notes are on the crystal's structure and ground state.", "In r²SCAN, a gap as narrow as this crystal's is often half the real one, or less."]}, "run_times": {"this_property": ["Our DFT code, r²SCAN single point with density of states (11 atoms, 180 k-points, 1,440-point k-mesh for the density of states): 37 s on 16 vCPUs (Intel Xeon)."]}}